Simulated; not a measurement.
{"formula": "BiP", "space_group": "C2/m", "property": "band gap", "method": {"name": "HSE06, without phonons or spin–orbit coupling, but for the values that name the coupling", "program": "dft", "known_error": "In our tests HSE06 closed several narrow gaps, of up to 0.3 eV, and an optical one of 0.75 eV. A zero can also be false where the real crystal has a lower symmetry."}, "structure": {"cell": {"a": 11.982, "b": 3.263, "c": 5.837, "beta": 108.3}, "sites": [["Bi", "4i", 0.0752, 1, 0.2636], ["P", "4i", 0.2731, 1, 0.1345]], "relaxed_in": "r²SCAN+rVV10", "starting_structure": "a calculated one from the Alexandria database"}, "values": {"band_gap_eV": 0.0, "band_gap_with_spin_orbit_eV": 0.0}, "ground_state": {"method": "r²SCAN+rVV10", "program": "dft", "energy_above_hull_meV_per_atom": 53, "band_gap_eV": 0.0, "band_gap_with_spin_orbit_eV": 0.0, "magnetic_order": "none"}, "notes_on_the_results": {"notes": ["When HSE06 is made self-consistent with spin–orbit coupling, there is still no gap.", "The remaining notes are on the crystal's structure and ground state.", "The crystal's relaxation began in space group P-1 with 4 atoms in the primitive cell, and ended within 0.03 Å of the higher symmetry of space group C2/m.", "Spin–orbit coupling takes the ground state's density of states at the Fermi level from 0.13 to 0.17 per eV per atom."]}, "run_times": {"this_property": ["HSE06 single point with band energies (4 atoms, 128 k-points, bands at 11 k-points): 12 s on 16 vCPUs (AMD EPYC).", "r²SCAN+SOC single point with band energies (4 atoms, 270 k-points, with a search for the band edges over many further k-points): 10 s on 16 vCPUs (AMD EPYC).", "HSE06+SOC single point with band energies (4 atoms, 128 k-points, bands at 5 k-points): 95 s on 16 vCPUs (Intel Xeon).", "r²SCAN single point (4 atoms, 96 k-points): 13 s on 4 vCPUs (Intel Xeon).", "r²SCAN single point (4 atoms, 2,040 k-points): 11 s on 16 vCPUs (AMD EPYC).", "r²SCAN single point with band energies (4 atoms, 432 k-points, bands at 1,054 k-points): 16 s on 16 vCPUs (Intel Xeon).", "Together these used 39 vCPU-minutes."]}}